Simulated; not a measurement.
{"formula": "Ca3Cu2O4Br2", "space_group": "I4/mmm", "property": "shifts of the vibrations at Γ with pressure", "method": {"name": "harmonic modes at Γ, from force constants by displacements in r²SCAN+rVV10, in cells with 2% less and more volume, with the shape and atoms relaxed, in the same magnetic order", "program": "The DFT code, with our own scripts for the modes and their slopes", "known_error": "We haven't tested a magnet's slopes against measurement, but in 14 insulators without moments, half of 62 measured slopes, all under 10 cm⁻¹ per GPa, were met within 0.4."}, "notes": ["A Grüneisen parameter is −d ln ν/d ln V, and a slope is that times the frequency over the bulk modulus, both at zero pressure and 0 K.", "In our tests, two codes' Grüneisen parameters differed by up to 0.15 for lines above 170 cm⁻¹, and mostly by up to 0.4 for those from 90 to 150, and none under 90 was compared. For a line near 90 cm⁻¹ that pressure softens fast, they were −5.9 and −4.4.", "Polar modes are taken at their transverse frequencies.", "The magnetic order lowers the symmetry, and so splits some lines. Their means are given.", "The remaining notes are on the crystal's structure and ground state.", "Without a U, the gap in r²SCAN+rVV10 of a compound with moments on an open d shell can be several times too narrow.", "r²SCAN+rVV10 can choose the wrong magnetic order, or give one to a crystal that really has none."], "values": {"highest_mode_slope_cm-1_per_GPa": 6.5, "highest_mode_gruneisen_parameter": 0.38, "least_gruneisen_parameter_of_modes_from_50_cm-1": -0.08, "modes": [{"frequency_cm-1": 58, "symmetry": "Eg", "allowed_in": "Raman", "gruneisen_parameter": 4.2, "slope_cm-1_per_GPa": 6.8, "kinetic_energy_and_motion": "Br 56%, Ca 21%, Cu 15%"}, {"frequency_cm-1": 84, "symmetry": "Eu", "allowed_in": "infrared", "gruneisen_parameter": 1.1, "slope_cm-1_per_GPa": 2.6, "kinetic_energy_and_motion": "Br 60%, Cu 19%"}, {"frequency_cm-1": 94, "symmetry": "A1g", "allowed_in": "Raman", "gruneisen_parameter": 2.1, "slope_cm-1_per_GPa": 5.6, "kinetic_energy_and_motion": "Br 53%, Cu 34%"}, {"frequency_cm-1": 113, "symmetry": "Eg", "allowed_in": "Raman", "gruneisen_parameter": 1.9, "slope_cm-1_per_GPa": 5.9, "kinetic_energy_and_motion": "Br 41%, Cu 35%"}, {"frequency_cm-1": 120, "symmetry": "A2u", "allowed_in": "infrared", "gruneisen_parameter": 0.3, "slope_cm-1_per_GPa": 1.2, "kinetic_energy_and_motion": "Br 62%, Cu 29%"}, {"frequency_cm-1": 138, "symmetry": "A1g", "allowed_in": "Raman", "gruneisen_parameter": 1.3, "slope_cm-1_per_GPa": 4.9, "kinetic_energy_and_motion": "Cu 62%, Br 36%"}, {"frequency_cm-1": 166, "symmetry": "Eu", "allowed_in": "infrared", "gruneisen_parameter": 1.0, "slope_cm-1_per_GPa": 4.6, "kinetic_energy_and_motion": "Ca 95%"}, {"frequency_cm-1": 171, "symmetry": "A2u", "allowed_in": "infrared", "gruneisen_parameter": -0.08, "slope_cm-1_per_GPa": -0.4, "kinetic_energy_and_motion": "Ca 55%, Cu 40%"}, {"frequency_cm-1": 191, "symmetry": "Eg", "allowed_in": "Raman", "gruneisen_parameter": 0.69, "slope_cm-1_per_GPa": 3.7, "kinetic_energy_and_motion": "Ca 68%, Cu 23%"}, {"frequency_cm-1": 201, "symmetry": "B2u", "allowed_in": "neither Raman nor infrared", "gruneisen_parameter": 0.77, "slope_cm-1_per_GPa": 4.3, "kinetic_energy_and_motion": "O 100%"}, {"frequency_cm-1": 214, "symmetry": "Eu", "allowed_in": "infrared", "gruneisen_parameter": 0.59, "slope_cm-1_per_GPa": 3.6, "kinetic_energy_and_motion": "Ca 68%, Cu 26%"}, {"frequency_cm-1": 232, "symmetry": "A1g", "allowed_in": "Raman", "gruneisen_parameter": 0.18, "slope_cm-1_per_GPa": 1.2, "kinetic_energy_and_motion": "Ca 73%"}, {"frequency_cm-1": 279, "symmetry": "B1g", "allowed_in": "Raman", "gruneisen_parameter": 0.62, "slope_cm-1_per_GPa": 4.9, "kinetic_energy_and_motion": "O 100%"}, {"frequency_cm-1": 314, "symmetry": "A2u", "allowed_in": "infrared", "gruneisen_parameter": -0.01, "slope_cm-1_per_GPa": -0.1, "kinetic_energy_and_motion": "Ca 73%, O 25%"}, {"frequency_cm-1": 344, "symmetry": "Eu", "allowed_in": "infrared", "gruneisen_parameter": 0.37, "slope_cm-1_per_GPa": 3.6, "kinetic_energy_and_motion": "O 84%"}, {"frequency_cm-1": 352, "symmetry": "Eg", "allowed_in": "Raman", "gruneisen_parameter": 0.38, "slope_cm-1_per_GPa": 3.7, "kinetic_energy_and_motion": "O 85%"}, {"frequency_cm-1": 359, "symmetry": "A2u", "allowed_in": "infrared", "gruneisen_parameter": 0.12, "slope_cm-1_per_GPa": 1.2, "kinetic_energy_and_motion": "O 57%, Ca 40%"}, {"frequency_cm-1": 425, "symmetry": "A1g", "allowed_in": "Raman", "gruneisen_parameter": 0.28, "slope_cm-1_per_GPa": 3.4, "kinetic_energy_and_motion": "O 81%, Ca 17%"}, {"frequency_cm-1": 614, "symmetry": "Eg", "allowed_in": "Raman", "gruneisen_parameter": 0.38, "slope_cm-1_per_GPa": 6.5, "kinetic_energy_and_motion": "O 87%; stretches Cu–O"}, {"frequency_cm-1": 617, "symmetry": "Eu", "allowed_in": "infrared", "gruneisen_parameter": 0.38, "slope_cm-1_per_GPa": 6.5, "kinetic_energy_and_motion": "O 87%; stretches Cu–O"}], "bulk_modulus_GPa": 36, "percent_change_of_axes_for_1_percent_of_volume": {"a": 0.06, "c": 0.88}}, "structure": {"cell": {"a": 3.838, "c": 23.416}, "sites": [["Ca", "2a", 0, 0, 0], ["Ca", "4e", 0, 0, 0.1326], ["Cu", "4e", 0, 0, 0.4348], ["O", "8g", 0, 0.5, 0.0675], ["Br", "4e", 0, 0, 0.3078]], "relaxed_in": "r²SCAN+rVV10", "starting_structure": "a calculated one from the Materials Project"}, "ground_state": {"method": "r²SCAN+rVV10", "program": "dft", "energy_above_hull_meV_per_atom": 0, "magnetic_order": "antiferromagnetic"}, "notes_on_the_results": {"notes": ["A separate calculation of its harmonic spectrum, by frozen waves, found no imaginary mode at its own wavevectors."]}, "run_times": {"this_property": ["r²SCAN+rVV10 relaxation in a fixed cell, 6 runs (22 atoms, 128 k-points, spin-polarised): from 18 s (1 step) to 2.8 min (4 steps) on 16 vCPUs (AMD EPYC), summing to 5.6 min.", "r²SCAN+rVV10 finite-difference Γ-point phonons with their ground state, 4 runs (22 atoms, spin-polarised): from 1.8 min (64 k-points) to 13 min (270 k-points) on 16 vCPUs, summing to 37 min.", "Together these used 11 vCPU-hours."]}}